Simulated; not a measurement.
{"formula": "SrLaMg2Rh", "space_group": "P4/mmm", "property": "optical response and colour of a metal", "method": {"name": "r²SCAN", "program": "dft", "known_error": "In our tests on 21 metals, its reflectance near 633 nm missed the measured one by 4 percentage points in the median, but by 19 to 28 in copper, TiN and AuAl₂, and in an earlier test by 38 in VN."}, "notes": ["The spectrum is that of independent particles, without local fields or spin–orbit coupling. The free electrons' damping isn't calculated, but taken as 0.1 eV. The transitions between bands are smeared by 0.1 eV, and their lifetimes, which would smooth peaks and dips, are left out.", "A reflectance is a flat surface's at normal incidence, and the colour is that of its mirror reflection in daylight. They and ε are means over polarisations. The film is free-standing and has that mean ε, and the sunlight is AM1.5G. The sphere is far smaller than the wavelength, and a value for a range is a mean over photon energy. The dip is the lowest clear local minimum from 390 to 750 nm, and its place is only rough.", "r²SCAN misplaces the f levels of La, so the transitions from or to them are unreliable.", "The lowest plasmon is taken as the first energy at which ε₁ rises through zero with an ε₂ under 2, or under 5 if that zero is sharp. The strongest peak of energy loss can lie far higher. Over 8 eV ε₁ often grazes zero, so the plasmon can be many eV wide, and another zero could have counted. Its energy hasn't been tested against measurement."], "values": {"unscreened_plasma_energy_of_free_electrons_eV": 3.79, "least_unscreened_plasma_energy_over_polarisations_eV": 3.28, "polarisation_of_plasmon_and_onset": "along c", "lowest_plasmon_eV": 11.58, "interband_onset_eV": null, "reflectance_percent": {"450 nm": 41, "550 nm": 47, "633 nm": 43, "650 nm": 43}, "permittivity_at_633_nm": {"ε1": 1.8, "ε2": 9.6}, "dip_in_reflectance": {"wavelength_nm": 450, "reflectance_percent": 41}, "interband_ε2": {"0.5 eV": 53, "0.75 eV": 24, "1 eV": 27, "1.25 eV": 13, "1.5 eV": 10, "2 eV": 9.6, "3 eV": 10, "5 eV": 4.6}, "colour_CIELAB": {"L*": 74, "a*": -6, "b*": 4, "C*": 7}, "sunlight_absorbed_by_an_opaque_piece_percent": 46, "daylight_through_a_10_nm_film_percent": 36, "width_of_hyperbolic_range_eV": 0.0, "absorption_of_a_small_sphere_in_water_um2_per_um3": {"400 to 700 nm": 23, "700 to 1350 nm": 10}, "mean_interband_ε2_from_800_to_2500_nm": 23}, "structure": {"cell": {"a": 5.351, "c": 5.233}, "sites": [["Sr", "1a", 0, 0, 0], ["La", "1c", 0.5, 0.5, 0], ["Mg", "2e", 0, 0.5, 0.5], ["Rh", "1d", 0.5, 0.5, 0.5]], "relaxed_in": "r²SCAN", "starting_structure": "a calculated one from the Alexandria database"}, "ground_state": {"method": "r²SCAN", "program": "dft", "energy_above_hull_meV_per_atom": 74, "magnetic_order": "none"}, "notes_on_the_results": {"notes": ["The free electrons' plasma energy is 3.79 eV (3.3 across c and 4.6 along c). The plasmon is given for light polarised along c, where the crystal conducts best. That polarisation's ε₁ first rises through zero at 1.36 eV, but with an ε₂ of 10 that is too damped to count as a plasmon. The lowest zero that is sharp, or has little loss, is the plasmon at 11.58 eV.", "Up to 8 eV, the mean ε₂ of the transitions between bands has local peaks of 55 at 0.4 eV and 15 at 2.4 eV. For light polarised along c, the ε₂ of the transitions between bands is already over 1 at 0.3 eV, the lowest energy that is looked at, so no onset is given. A clear window, in which it stays under 1 just above the plasmon, is looked for only where the plasmon lies under 5 eV.", "At 633 nm, by axis, ε is −2.1 + 9.8i across c and 9.7 + 9.3i along c. Depending on the polarisation, it reflects 47% across c and 36% along c, a contrast of 11 points.", "The absorption of a small sphere of it in water has no strong, clear peak between 0.5 and 5 eV, but rises to 110 μm² per μm³ by 5 eV. The sphere's plasmon needs ε₁ near −3.5 and a small ε₂.", "From 1.36 eV to 2.46 eV, ε₁ is negative for one polarisation and positive for another, and that is the widest of several such stretches. But to count as hyperbolic it has to be larger in size than ε₂ in both, and no such range is 0.05 eV wide. Within that stretch it comes nearest at 1.66 eV, where ε is −3.5 + 10i across c and 2.6 + 7.9i along c."]}, "run_times": {"this_property": ["r²SCAN single point with independent-particle optics (5 atoms, 384 k-points, 96-point k-mesh for the optics, 93 bands, k·p interpolation between the k-points): 72 s on 4 vCPUs (Intel Xeon)."]}}